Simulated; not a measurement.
{"formula": "Sr2Zn2O2SeS", "space_group": "P3m1", "property": "point defect", "of": {"defect": "Se vacancy"}, "method": {"name": "HSE06 supercell at one k-point, with the atoms held where r²SCAN left them after a search in PBEsol, and corrected for its size", "program": "VASP 6.6.1, with our DFT code for the band gap and the permittivities, and pydefect 0.10.1 for the correction", "known_error": "Seven anion vacancies' levels were 0.5 eV from measured ones on average."}, "notes": ["Charges from +2 to −2 were calculated, in a supercell of 56 atoms whose images lie 10.5 Å apart. There, at one mean-value k-point, away from Γ, VASP relaxed 13 defect structures with PBEsol, and then, with r²SCAN, the best at each charge that the defect held. A relaxation stops, often at its first step in the second functional, once it is predicted to gain under 4 meV more in the first or 8 meV in the second, and that gain is counted. One that runs out of steps may have up to 50 meV left. The size correction (after Kumagai and Oba) uses a static permittivity of 9.2 to 10.9 by axis.", "The remaining notes are on the crystal's structure and ground state.", "The gap in r²SCAN is typically 20 to 30% too narrow, by our tests."], "caution": "Some of these results are doubtful; see the notes after them.", "structure": {"cell": {"a": 3.968, "c": 11.684}, "sites": [["Sr", "1a", 0, 0, 0], ["Sr", "1b", "1/3", "2/3", 0.4887], ["Zn", "1c", "2/3", "1/3", 0.2643], ["Zn", "1c", "2/3", "1/3", 0.7754], ["O", "1c", "2/3", "1/3", 0.4257], ["O", "1c", "2/3", "1/3", 0.9369], ["Se", "1a", 0, 0, 0.6931], ["S", "1b", "1/3", "2/3", 0.1945]], "relaxed_in": "r²SCAN", "starting_structure": "a calculated one from the Open Quantum Materials Database"}, "values": {"host_band_gap_eV": 3.1, "stable_charges": [2, 0, -1], "transition_levels": [{"charges": "+2/0", "above_valence_band_eV": 1.61, "below_conduction_band_eV": 1.49}, {"charges": "0/-1", "above_valence_band_eV": 3.08, "below_conduction_band_eV": 0.01}]}, "ground_state": {"method": "r²SCAN", "program": "our DFT code", "energy_above_hull_meV_per_atom": 3, "magnetic_order": "none"}, "notes_on_the_results": {"notes": ["VASP then ran HSE06 on five of the defect's structures and on the perfect cell, with the atoms held. Those are the states that were stable in r²SCAN or might become so, and the hybrid hasn't tested any other charge. The valence-band top is the perfect cell's highest level, moved by r²SCAN's step from its k-point to the true top, and the gap of 3.1 eV is HSE06's by our DFT code.", "As the Fermi level rises through the gap, the defect's charge goes from +2 to 0, then −1. (+2/0) lies 1.61 eV above the valence-band top and 1.49 eV below the conduction-band bottom. It takes more than one electron at once (negative U), and there the charge +1 lies 0.23 eV higher. (0/−1) lies 3.08 eV above the valence-band top and 0.01 eV below the conduction-band bottom.", "Counting from the valence-band top, the study from r²SCAN's energies, in the same gap, has (+2/0) at 1.54 eV; (0/−1) at 2.92 eV.", "At a charge of +2, its 3 nearest Zn (at first 2.48 Å away) move about 0.5 Å outwards. At a charge of 0, its 3 nearest Zn (at first 2.48 Å away) move about 0.5 Å inwards. At a charge of −1, with one unpaired electron and 46% of the atoms' spin on two Zn, its 3 nearest Zn (at first 2.48 Å away) move about 0.55 Å inwards.", "The level (0/−1) lies so near the conduction-band bottom that the charge −1 may not be stable. HSE06 often makes so wide a gap too narrow, by a few tenths of an eV or, in the widest, by over 2 eV, so levels may lie further from one edge or both than is given, and one just inside the true gap may be missed."]}, "run_times": {"this_property": ["Our DFT code, r²SCAN single point (8 atoms, 72 k-points): 7 s on 4 vCPUs (AMD EPYC).", "Our DFT code, HSE06 single point (8 atoms, 72 k-points): 36 s on 16 vCPUs (AMD EPYC).", "Our DFT code, r²SCAN single point with band energies (8 atoms, 144 k-points, bands at 4 k-points): 7 s on 4 vCPUs (AMD EPYC).", "Our DFT code, r²SCAN DFPT Γ-point phonons, permittivity and Born charges with their ground state (8 atoms, 144 k-points, further k-points of its own for the field's response): 40 s on 16 vCPUs (AMD EPYC).", "pydefect, finite-size charge corrections, 18 runs: 2 to 3 s each on 4 vCPUs, summing to 42 s.", "Its runs, timed or not, include those on the perfect crystal, and the semilocal search for the defect's structures."]}}